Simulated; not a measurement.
{"material": "amorphous SiO₂/largely crystalline HfO₂ with an oxide layer of 75% Th and 25% Mo", "family": "dipole layers between amorphous silica and largely crystalline hafnia", "design": {"dopant": "Mo", "codopant": "Th", "share": 75}, "added_cations_1e14_per_cm2": {"Mo": 1.81, "Th": 5.44}, "method": "Learned potentials made this structure. NEP89 quenched the two films, and PET-MAD relaxed them, and then, with every mass set to 25 u, melted the middle of the stack at 5000 K, held it at 3200 K for 4.5 ps, cooled it to 1400 K in 9 ps and then to 100 K, and relaxed it. r²SCAN at 500 eV (PAW, Γ point, dipole correction) then relaxed it for up to 12 steps, towards 0.12 eV/Å. Atoms tagged 0 stayed where the potentials put them, and those tagged 2 moved as one body. The undoped stacks' and crystalline oxides' values were calculated beforehand in the DFT code, with the same PAW files. A threshold shift is the vacuum step of a blank, which is the same stack with a layer of HfO₂, less this stack's.", "check_against_measurements": "This method missed its check: for six elements, differences between mean shifts were 0.32 V off, where 0.25 was allowed and predicting no change gives 0.44. That supports a large change's direction, and not its size. The other quantities are unchecked. No measured shift was compared for Mo. No measured shift was compared for Th.", "limits": "There is no silicon channel, gate metal or fixed charge, and the layer was put at the interface by hand. The potentials have no explicit long-range electrostatics. PET-MAD's energies favour large dipoles more than r²SCAN's do, so it probably exaggerates differences between layers. The slab's free faces can set its gap. The melt's height is fixed by an assumed volume for each oxide, which the added thickness mostly repeats.", "note": "This is one small glass. Its step scatters from glass to glass by 0.6 to 1.2 V, depending on the layer, so only the mean of many is a prediction. A state's shares are as the DFT code divides it among the atoms, and another division would give other shares.", "zero_of_the_shifts": "The blank only adds HfO₂ to HfO₂, which should shift nothing, yet its vacuum step lies 0.26 ± 0.05 V from that of the stack with no layer, for an unknown cause. So the zero of these shifts is unsure by about that much, and those from the blank were mostly more negative than the measured ones.", "threshold_shift_of_all_cells_V": {"mean": -0.302, "standard_error": 0.068, "cells": 125, "mean_from_the_stack_with_no_layer": -0.033}, "r2SCAN": {"vacuum_step_hafnia_less_silica_eV": -1.125, "slab_gap_eV": 2.732, "highest_filled_state_shares": {"O": 0.93, "Si": 0.01, "Hf": 0.02, "Th": 0.04, "Mo": 0.0}, "lowest_empty_state_shares": {"O": 0.37, "Si": 0.01, "Hf": 0.01, "Th": 0.04, "Mo": 0.57}, "threshold_shift_V": -0.375, "largest_force_left_eV_per_angstrom": 0.668, "dopants": {"Mo": {"effective_coordination_number": 4.36, "oxygen_bond_angstrom": 1.803, "share_of_its_oxygens_on_Si": 0.11, "share_of_its_oxygens_on_Hf": 0.11}, "Th": {"effective_coordination_number": 5.71, "oxygen_bond_angstrom": 2.35, "share_of_its_oxygens_on_Si": 0.46, "share_of_its_oxygens_on_Hf": 0.32}}, "Si_O_Si_bridges": 41, "oxygens_on_one_Si": 14, "O_O_bonds": 0}, "structure_from_the_learned_potentials": {"cell_angstrom": [10.5, 10.5, 30.0], "elements": "O Si O O O O Si O O O Si O O O Si O O Si O Si O Si O O O Si O Si Si O Si Si O O O O Si O O O O O Si O O O O O Si Si Si Si O O O O O O O O Si O O Si Si Si O O Si O Si O O Hf O Hf Hf Hf Hf O Hf O Hf Hf O O Hf O Hf O Hf O Hf O O Hf O O O Hf O Hf O O O O O O O O O O Hf O O O O O O O O O O O Hf Hf Hf O Hf O O Hf O O O O Hf O Hf O Hf O O O Th Th O O O O O O O Mo Th Th O O Mo O O O Th O O O O O Th O", "tags": "01010000100110100100010101110100001000111101111011010101101111101001001111221122122112121211222211111221222112212122211112221221111212111222212111111111111111111111111111", "positions_angstrom": [[2.121, 7.28, 5.234], [6.234, 9.502, 9.725], [10.264, 1.556, 7.969], [3.091, 6.827, 11.688], [2.691, 8.242, 7.723], [8.355, 8.876, 6.788], [4.831, 10.38, 6.117], [0.05, 10.174, 6.008], [3.41, 4.81, 13.431], [6.27, 8.581, 8.356], [0.687, 0.964, 6.745], [2.287, 9.428, 11.066], [1.481, 2.516, 9.862], [10.127, 7.461, 5.605], [1.938, 7.858, 11.255], [0.096, 8.623, 8.021], [5.405, 4.219, 6.384], [5.556, 4.805, 10.017], [1.073, 3.748, 7.574], [0.381, 2.865, 8.728], [3.674, 9.359, 5.539], [9.081, 3.277, 11.011], [3.021, 3.514, 5.711], [7.443, 9.071, 10.69], [0.8, 4.905, 5.25], [2.567, 1.709, 16.484], [6.312, 9.593, 19.128], [3.12, 5.224, 11.902], [0.868, 6.426, 5.818], [6.209, 3.359, 9.709], [1.425, 3.586, 5.998], [3.498, 0.993, 8.34], [4.831, 1.484, 5.643], [4.603, 10.494, 7.71], [6.33, 0.656, 9.67], [6.742, 6.724, 6.626], [9.913, 8.779, 6.558], [4.023, 2.496, 7.942], [3.505, 0.846, 9.953], [2.758, 0.789, 15.12], [5.535, 2.112, 11.904], [8.713, 4.667, 11.708], [6.857, 8.356, 6.87], [4.186, 4.59, 10.867], [0.99, 8.015, 12.576], [9.664, 3.596, 9.523], [6.498, 5.76, 10.938], [1.055, 6.288, 7.436], [1.475, 7.82, 14.146], [7.644, 5.819, 12.084], [1.317, 7.613, 8.326], [7.754, 8.809, 12.274], [0.813, 2.128, 5.595], [9.078, 9.76, 12.638], [2.126, 0.716, 7.488], [3.964, 0.057, 12.674], [1.686, 4.521, 11.541], [6.137, 9.443, 5.874], [8.003, 2.105, 11.044], [1.293, 7.294, 9.901], [3.749, 10.204, 11.108], [10.311, 2.6, 11.869], [4.311, 5.154, 17.423], [5.452, 5.758, 6.997], [6.443, 1.999, 10.589], [3.242, 7.932, 6.206], [4.287, 6.706, 6.39], [4.828, 9.178, 10.484], [4.372, 2.923, 6.399], [5.309, 5.519, 8.604], [1.355, 2.945, 11.421], [8.324, 7.256, 12.24], [2.522, 4.416, 19.195], [7.809, 5.686, 19.395], [2.599, 3.347, 22.745], [4.349, 4.761, 23.231], [4.302, 5.762, 19.417], [9.592, 3.131, 20.6], [4.349, 10.008, 23.244], [6.103, 5.873, 22.951], [6.084, 8.264, 20.646], [9.598, 3.343, 22.749], [0.849, 4.758, 23.231], [2.632, 8.451, 20.587], [9.426, 9.898, 16.773], [2.599, 0.621, 22.948], [9.61, 8.328, 20.66], [4.348, 8.634, 24.716], [0.715, 0.484, 19.186], [7.845, 3.386, 24.704], [4.531, 0.164, 18.854], [7.767, 1.933, 20.961], [9.6, 2.092, 24.333], [2.598, 8.595, 22.761], [4.345, 3.389, 24.702], [0.85, 10.007, 23.244], [9.473, 1.688, 19.136], [9.609, 4.532, 19.153], [1.025, 1.946, 20.519], [0.906, 5.707, 19.296], [9.72, 1.3, 14.575], [7.851, 4.759, 23.234], [0.848, 6.193, 24.762], [7.871, 9.708, 21.162], [4.35, 0.95, 24.761], [6.096, 3.349, 22.747], [6.096, 8.596, 22.761], [0.803, 4.447, 21.113], [7.861, 4.473, 21.062], [0.85, 0.949, 24.763], [0.852, 3.387, 24.702], [1.291, 1.32, 17.405], [2.599, 7.34, 24.34], [4.384, 4.448, 21.085], [7.854, 6.193, 24.765], [9.599, 0.616, 22.953], [6.101, 0.621, 22.951], [0.779, 7.195, 20.676], [5.417, 7.072, 15.556], [5.39, 4.396, 15.15], [0.848, 9.723, 21.077], [9.6, 5.871, 22.947], [9.597, 8.592, 22.76], [4.349, 6.194, 24.76], [5.996, 2.942, 20.648], [7.848, 10.006, 23.246], [6.099, 2.097, 24.332], [7.899, 1.932, 16.82], [2.622, 3.146, 20.703], [6.155, 4.231, 19.129], [4.19, 1.919, 20.39], [2.6, 2.097, 24.33], [4.404, 9.703, 20.925], [2.598, 5.873, 22.946], [4.34, 7.204, 20.946], [2.557, 9.938, 19.107], [7.869, 0.468, 19.569], [7.849, 0.948, 24.766], [9.601, 7.339, 24.34], [0.849, 8.634, 24.716], [6.101, 7.342, 24.342], [6.077, 6.797, 19.127], [7.844, 8.633, 24.718], [4.664, 9.799, 16.998], [4.15, 2.425, 13.623], [10.028, 7.495, 16.533], [7.232, 5.052, 16.854], [8.183, 6.961, 15.407], [1.048, 6.025, 17.256], [2.715, 3.238, 15.795], [3.828, 1.75, 17.582], [5.378, 1.595, 15.174], [9.398, 7.017, 18.676], [8.589, 0.639, 15.845], [5.696, 3.094, 17.029], [4.879, 9.609, 14.879], [0.625, 9.052, 14.825], [6.201, 1.592, 18.913], [6.678, 5.881, 15.33], [0.871, 6.475, 14.788], [7.265, 10.248, 15.215], [2.697, 7.004, 19.097], [0.447, 0.161, 13.162], [6.457, 8.943, 13.213], [2.096, 1.961, 12.446], [7.03, 5.425, 13.54], [7.918, 7.152, 20.821], [3.04, 7.861, 14.519], [3.002, 5.514, 15.746], [9.579, 9.697, 19.202]]}, "structure_after_r2SCAN": {"cell_angstrom": [10.5, 10.5, 30.0], "elements": "O Si O O O O Si O O O Si O O O Si O O Si O Si O Si O O O Si O Si Si O Si Si O O O O Si O O O O O Si O O O O O Si Si Si Si O O O O O O O O Si O O Si Si Si O O Si O Si O O Hf O Hf Hf Hf Hf O Hf O Hf Hf O O Hf O Hf O Hf O Hf O O Hf O O O Hf O Hf O O O O O O O O O O Hf O O O O O O O O O O O Hf Hf Hf O Hf O O Hf O O O O Hf O Hf O Hf O O O Th Th O O O O O O O Mo Th Th O O Mo O O O Th O O O O O Th O", "tags": "01010000100110100100010101110100001000111101111011010101101111101001001111221122122112121211222211111221222112212122211112221221111212111222212111111111111111111111111111", "positions_angstrom": [[2.121, 7.28, 5.234], [6.442, 9.501, 9.69], [10.264, 1.556, 7.969], [3.282, 6.676, 11.575], [2.691, 8.242, 7.723], [8.355, 8.876, 6.788], [4.831, 10.38, 6.117], [0.05, 10.174, 6.008], [3.576, 4.648, 13.434], [6.27, 8.581, 8.356], [0.687, 0.964, 6.745], [2.473, 9.228, 10.9], [1.515, 2.443, 9.803], [10.127, 7.461, 5.605], [2.091, 7.689, 11.194], [0.096, 8.623, 8.021], [5.405, 4.219, 6.384], [5.726, 4.754, 9.958], [1.073, 3.748, 7.574], [0.381, 2.865, 8.728], [3.674, 9.359, 5.539], [9.187, 3.218, 11.053], [3.021, 3.514, 5.711], [7.721, 9.094, 10.572], [0.8, 4.905, 5.25], [2.606, 1.26, 16.275], [6.409, 8.776, 18.814], [3.328, 5.089, 11.899], [0.868, 6.426, 5.818], [6.397, 3.322, 9.61], [1.425, 3.586, 5.998], [3.498, 0.993, 8.34], [4.831, 1.484, 5.643], [4.603, 10.494, 7.71], [6.538, 0.624, 9.464], [6.742, 6.724, 6.626], [9.913, 8.779, 6.558], [4.023, 2.496, 7.942], [3.562, 0.781, 9.941], [2.541, 0.444, 14.84], [5.649, 1.866, 11.696], [8.749, 4.53, 11.831], [6.857, 8.356, 6.87], [4.457, 4.442, 10.938], [1.233, 7.875, 12.565], [9.718, 3.619, 9.56], [6.723, 5.749, 10.753], [1.055, 6.288, 7.436], [1.631, 7.566, 14.141], [7.77, 5.801, 11.993], [1.317, 7.613, 8.326], [8.106, 8.708, 12.122], [0.813, 2.128, 5.595], [9.383, 9.625, 12.589], [2.126, 0.716, 7.488], [3.998, -0.136, 12.602], [1.901, 4.415, 11.481], [6.137, 9.443, 5.874], [8.146, 2.016, 11.001], [1.323, 7.19, 9.88], [3.866, 10.086, 11.013], [10.445, 2.599, 11.882], [4.512, 4.441, 17.128], [5.452, 5.758, 6.997], [6.628, 1.923, 10.433], [3.242, 7.932, 6.206], [4.287, 6.706, 6.39], [5.077, 9.182, 10.503], [4.372, 2.923, 6.399], [5.309, 5.519, 8.604], [1.462, 2.865, 11.367], [8.635, 7.147, 12.016], [2.63, 3.643, 18.857], [7.911, 4.856, 19.047], [2.723, 2.467, 22.401], [4.474, 3.881, 22.887], [4.427, 4.958, 19.142], [9.702, 2.268, 20.272], [4.473, 9.128, 22.901], [6.228, 4.993, 22.607], [6.202, 7.433, 20.317], [9.722, 2.463, 22.405], [0.973, 3.878, 22.887], [2.761, 7.631, 20.219], [9.206, 9.541, 16.572], [2.723, -0.259, 22.605], [9.736, 7.448, 20.315], [4.472, 7.754, 24.372], [0.866, -0.32, 18.875], [7.969, 2.506, 24.36], [4.651, -0.578, 18.517], [7.883, 1.034, 20.61], [9.724, 1.212, 23.989], [2.723, 7.715, 22.417], [4.47, 2.509, 24.358], [0.974, 9.126, 22.901], [9.605, 0.808, 18.835], [9.727, 3.664, 18.827], [1.154, 1.107, 20.23], [0.956, 4.865, 18.986], [10.057, 1.146, 14.563], [7.975, 3.879, 22.891], [0.973, 5.313, 24.418], [8.059, 8.852, 20.776], [4.474, 0.07, 24.418], [6.22, 2.468, 22.403], [6.221, 7.716, 22.418], [0.918, 3.591, 20.776], [7.973, 3.58, 20.712], [0.974, 0.069, 24.419], [0.976, 2.507, 24.358], [1.373, 0.789, 17.223], [2.724, 6.46, 23.996], [4.479, 3.596, 20.772], [7.979, 5.312, 24.421], [9.723, -0.264, 22.61], [6.226, -0.259, 22.607], [0.96, 6.347, 20.349], [5.498, 6.489, 15.553], [5.928, 3.755, 14.816], [0.971, 8.876, 20.728], [9.725, 4.991, 22.603], [9.722, 7.712, 22.416], [4.473, 5.314, 24.416], [6.14, 2.08, 20.327], [7.972, 9.126, 22.903], [6.224, 1.217, 23.988], [8.061, 1.779, 16.602], [2.743, 2.33, 20.353], [6.216, 3.434, 18.867], [4.316, 1.094, 20.049], [2.724, 1.217, 23.987], [4.506, 8.872, 20.592], [2.722, 4.993, 22.602], [4.427, 6.374, 20.645], [2.68, 9.14, 18.724], [8.0, -0.399, 19.177], [7.974, 0.067, 24.422], [9.725, 6.459, 23.996], [0.974, 7.754, 24.372], [6.225, 6.462, 23.998], [6.18, 5.996, 18.854], [7.969, 7.753, 24.374], [4.884, 9.218, 16.661], [4.296, 2.21, 13.402], [10.069, 7.132, 16.472], [7.377, 4.592, 16.812], [8.351, 6.484, 15.383], [1.037, 5.367, 17.004], [2.844, 2.808, 15.656], [3.902, 1.1, 17.307], [5.244, 1.066, 14.922], [9.529, 6.173, 18.506], [8.743, 0.476, 15.624], [5.791, 2.473, 16.775], [5.124, 9.188, 14.54], [0.756, 8.722, 14.885], [6.356, 0.791, 18.548], [6.794, 5.383, 15.248], [1.023, 6.188, 14.683], [7.399, 10.347, 14.762], [2.881, 6.243, 18.653], [0.854, -0.039, 13.242], [6.749, 8.678, 13.014], [2.25, 1.844, 12.312], [6.966, 5.59, 13.377], [8.017, 6.297, 20.526], [3.202, 7.597, 14.455], [2.96, 5.144, 15.773], [9.818, 8.742, 18.752]]}, "run_times": ["melt and quench of 2 cells with the learned potential PET-MAD, 64 runs (170 atoms): 2,316 to 6,025 s each on 4 vCPUs (AMD EPYC, Intel Xeon).", "r²SCAN relaxation, 127 runs (170 atoms): 137 to 1,621 s each on 16 vCPUs (AMD EPYC, Intel Xeon).", "HSE06 single point, 4 runs (170 atoms): 528 to 2,302 s each on 16 vCPUs (AMD EPYC, Intel Xeon)."]}